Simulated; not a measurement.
{"formula": "BaMgZn2In2", "space_group": "P-3m1", "property": "Bader charges", "method": {"name": "r²SCAN, with Bader's analysis of the density", "program": "our DFT code", "known_error": "In our tests on over 100 crystals, our DFT code's and VASP's mean charges of an element differed by 0.01 e in the median, and by about 0.3 e at most, in perchlorates, where our DFT code's match a calculation with all the electrons."}, "notes": ["A Bader charge is not an oxidation state: in a salt it's usually smaller, and in an alloy it also counts how the atoms share the space.", "Our own script averages the atoms' charges, and gives any maximum of the density on a bond between two like atoms of a non-metal or metalloid to those atoms.", "Electrons between the atoms, as in an electride, count as an atom's unless the density has a maximum there."], "values": {"mean_charges_e": {"Ba": 1.19, "Mg": 1.52, "Zn": -0.6, "In": -0.75}, "mean_basin_volumes_Å3": {"Ba": 30.3, "Mg": 7.5, "Zn": 24.6, "In": 32.6}}, "structure": {"cell": {"a": 4.663, "c": 8.08}, "sites": [["Ba", "1a", 0, 0, 0], ["Mg", "1b", 0, 0, 0.5], ["Zn", "2d", "1/3", "2/3", 0.3142], ["In", "2d", "1/3", "2/3", 0.7]], "relaxed_in": "r²SCAN", "starting_structure": "a calculated one from the Alexandria database"}, "ground_state": {"method": "r²SCAN", "program": "our DFT code", "energy_above_hull_meV_per_atom": 94, "magnetic_order": "none"}, "run_times": {"this_property": ["Our DFT code, r²SCAN single point with Bader charges (6 atoms, 648 k-points): 33 s on 4 vCPUs (Intel Xeon)."]}}